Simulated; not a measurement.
{"formula": "TaNb2Pd", "space_group": "Cmmm", "property": "relaxed structure and formation energy", "method": {"name": "r²SCAN", "program": "dft", "known_error": "On alloys and other crystals with few anions or none in our tests, it missed measured formation enthalpies by 0.05 eV per atom and volumes by 1.5% on average. Its competing phases and elements may have used one too. Put on one zero, their energies agreed within 0.13 meV per atom in nine of ten, but about one magnetic run in fifty ended in another state."}, "notes": ["A learned potential took the relaxation's first steps, and DFT finished it. No distortion of lower symmetry was looked for, except any that an order of spins or orbitals brings, so the crystal may be unstable against one.", "The values with spin–orbit coupling rest on a further run, with no atom moved. All the others leave it out.", "The hull is built from a list of measured and predicted phases of these elements, in the same method. Most of those were relaxed by a learned potential and then loosely by DFT, which in a few left the potential's cell as it was.", "In our tests the cohesive energies of 22 transition metals missed by 0.4 eV per atom on average, and a compound carries its elements' errors in proportion.", "The states at the Fermi level are averaged over about 0.1 eV.", "The formation energy is relative to bcc Ta, bcc Nb and fcc Pd (ferromagnetic in r²SCAN, unlike the real metal; the moments lower that metal by about 10 meV per Pd atom).", "Our list of phases has no other structure of this formula, so none was compared."], "values": {"formation_energy_eV_per_atom": -0.177, "energy_above_hull_meV_per_atom": 27, "cohesive_energy_eV_per_atom": 6.41, "band_gap_eV": 0.0, "states_at_fermi_level_per_eV_per_atom": 0.81, "unenhanced_sommerfeld_coefficient_mJ_per_K2_per_mol_of_atoms": 1.91, "density_g_per_cm3": 11.48, "volume_Å3_per_atom": 17.1, "magnetic_order": "none", "formation_energy_with_spin_orbit_eV_per_atom": -0.177, "band_gap_with_spin_orbit_eV": 0.0, "states_at_fermi_level_with_spin_orbit_per_eV_per_atom": 0.83, "dimensions_of_bonding": 3, "is_polar": false, "nearest_neighbours_Å": {"Nb–Pd": 2.77, "Ta–Ta": 2.8}, "neighbours": {"Ta": "6 Ta (4 at 2.80 and 2 at 3.43 Å) and 8 Nb (4 at 2.90 and 4 at 3.22 Å)", "Nb": "4 Pd (2 at 2.77 and 2 at 3.10 Å), 6 Nb (4 at 2.80 and 2 at 3.43 Å) and 4 Ta (2 at 2.90 and 2 at 3.22 Å)", "Pd": "8 Nb (4 at 2.77 and 4 at 3.10 Å) and 4 Pd at 2.80 Å"}, "lowest_mixture_of_other_formulas": [{"formula": "TaNbPd", "space_group": "P4/nmm", "share_of_atoms": 0.683, "formation_energy_eV_per_atom": -0.266, "structure_is_from": "Alexandria"}, {"formula": "Nb15Pd", "space_group": "Pm-3m", "share_of_atoms": 0.267, "formation_energy_eV_per_atom": -0.062, "structure_is_from": "our own calculations"}, {"formula": "Ta4Nb4Pd", "space_group": "I4/mmm", "share_of_atoms": 0.05, "formation_energy_eV_per_atom": -0.109, "structure_is_by_analogy": true}], "energy_above_that_mixture_meV_per_atom": 27}, "structure": {"cell": {"a": 3.428, "b": 4.427, "c": 9.016}, "sites": [["Ta", "2a", 0, 0, 0], ["Nb", "4l", 0, 0.5, 0.2591], ["Pd", "2d", 0, 0, 0.5]], "relaxed_in": "r²SCAN", "before_relaxation": {"source": "a calculated one, made by putting other elements into a structure from the Materials Project or the Crystallography Open Database and relaxing it with the learned potential PET-OMat", "space_group": "Cmmm", "cell": {"a": 3.454, "b": 4.452, "c": 9.096}, "sites": [["Ta", "2a", 0, 0, 0], ["Nb", "4l", 0, 0.5, 0.2576], ["Pd", "2d", 0, 0, 0.5]]}}, "notes_on_the_results": {"notes": ["No lower state came from starting with parallel or opposed spins."]}, "run_times": {"relaxation_and_ground_state": ["r²SCAN single point, 18 runs: from 3 s (4 atoms, 128 k-points, spin-polarised) to 40 s (8 atoms, 256 k-points, spin-polarised, light settings) on 4 vCPUs, summing to 3.7 min.", "r²SCAN relaxation, 2 runs (4 atoms): 8 s (588 k-points, 5 steps) and 44 s (3,200 k-points, 6 steps) on 4 vCPUs (Intel Xeon 6975P-C).", "r²SCAN single point with band energies (4 atoms, 768 k-points, bands at 522 k-points): 15 s on 4 vCPUs (AMD EPYC 9R45).", "r²SCAN single point with density of states (4 atoms, 3,087 k-points): 22 s on 4 vCPUs (Intel Xeon 6975P-C).", "r²SCAN+SOC single point with density of states (4 atoms, 3,087 k-points): 19 s on 16 vCPUs (AMD EPYC).", "Together these used 26 vCPU-minutes."]}}